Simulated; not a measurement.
{"formula": "BaCuSi4O10", "space_group": "P4/ncc", "property": "magnetic ground state among collinear orders", "method": {"name": "r²SCAN", "program": "dft", "known_error": "On insulators without a U in our tests, it told rightly whether a magnet has a net moment or is an antiferromagnet in 124 of 135, missed measured ordered moments by 0.4 μB on average, and gave an order to 9 of 22 that really have none. Its competing phases and elements may have used one too. Put on one zero, their energies agreed within 0.13 meV per atom in nine of ten, but about one magnetic run in fifty ended in another state."}, "notes": ["The moments are spins alone, and a site's is that within a sphere whose radius is about 0.4 of its atom's shortest bond.", "A label such as O3 counts that element's sites, in the structure's order."], "caution": "Some of these results are doubtful; see the notes after them.", "values": {"magnetic_order": "ferromagnetic", "kind_of_order_is_decided_in_this_method": false, "net_moment_μB_per_formula_unit": 1.0, "magnetisation_T": 0.052, "site_moments_μB": {"Cu": 0.71, "O3": 0.06}}, "structure": {"origin_choice": 2, "cell": {"a": 7.452, "c": 16.291}, "sites": [["Ba", "4b", 0.75, 0.25, 0], ["Cu", "4c", 0.25, 0.25, 0.0954], ["Si", "16g", 0.016, 0.0629, 0.3455], ["O", "8f", 0.527, 0.473, 0.25], ["O", "16g", 0.0006, 0.2218, 0.8637], ["O", "16g", 0.0283, 0.1178, 0.0911]], "relaxed_in": "r²SCAN", "starting_structure": "a measured one from the Crystallography Open Database"}, "ground_state": {"method": "r²SCAN", "program": "dft", "energy_above_hull_meV_per_atom": 4}, "notes_on_the_results": {"notes": ["The lowest orders that were compared lie within 1 meV per magnetic atom of each other, so in this method the crystal would order only below about 10 K, if at all, unless other pairs of spins couple more strongly.", "The magnetic order is undecided, since the lowest states are too close to rank with confidence. One of them has opposed spins and no net moment, and the values are for another.", "This is the lowest state found from nine collinear starts. With the full k-points, and relaxed only where that promised a gain, the best other state, in which the share of Cu–Cu pairs that are opposed is none at 6.12 Å, all at 7.29 Å and none at 7.45 Å, lies within 0.1 meV per Cu of it.", "Without a U, the gap in r²SCAN of a compound with moments on an open d shell can be several times too narrow."]}}